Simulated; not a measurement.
{"formula": "Rh4Si3Sb", "space_group": "Pm", "property": "plasma frequency and Fermi velocity", "method": {"name": "r²SCAN", "program": "The DFT code and BoltzTraP2 26.3.1", "known_error": "In our tests on 28 metals, its plasma frequencies missed the measured ones by 13% in the median and were mostly too high, most of all in the magnets Fe and FeSn, at 1.7 and 2.6 times the measured."}, "notes": ["BoltzTraP2 interpolated the bands from 1220 irreducible k-points. The sums over the Fermi surface are at 300 K, without spin–orbit coupling. The plasma frequency is Drude's, unscreened. All electrons are taken to have one mean free path λ, which isn't calculated. Correlations that make electrons heavier are left out."], "structure": {"cell": {"a": 5.575, "b": 3.4, "c": 6.38, "beta": 90.52}, "sites": [["Rh", "1a", 0, 0, 0], ["Rh", "1a", 0.4812, 0, 0.8792], ["Rh", "1b", 0.0046, 0.5, 0.3753], ["Rh", "1b", 0.4961, 0.5, 0.4509], ["Si", "1a", 0.202, 0, 0.586], ["Si", "1a", 0.678, 0, 0.2394], ["Si", "1b", 0.3105, 0.5, 0.1034], ["Sb", "1b", 0.8173, 0.5, 0.7464]], "relaxed_in": "r²SCAN", "starting_structure": "a calculated one from the Open Quantum Materials Database"}, "values": {"plasma_frequency_eV": 3.44, "rms_fermi_velocity_1e5_m_per_s": 5.74, "resistivity_times_mean_free_path_1e-16_ohm_m2": 25.9, "lowest_plasma_frequency_eV": 1.68, "highest_plasma_frequency_eV": 5.21, "resistivity_times_mean_free_path_along_best_axis_1e-16_ohm_m2": 12.3, "resistivity_times_mean_free_path_along_worst_axis_1e-16_ohm_m2": 84.5}, "ground_state": {"method": "r²SCAN", "program": "dft", "energy_above_hull_meV_per_atom": 74, "magnetic_order": "none"}, "notes_on_the_results": {"notes": ["The plasma frequency is 5.21 eV along b, 2.36 along c and 1.68 along a, with a root mean square of 3.44. On their own k-mesh, these sums have 0.21 states per eV and atom at the Fermi level.", "The resistivity times λ is 12.3 × 10⁻¹⁶ Ω m² along b, 44.2 at 2° from c and 84.5 at 2° from the normal to the bc plane, with a harmonic mean of 25.9."]}, "run_times": {"this_property": ["r²SCAN single point with band energies, 5 runs (8 atoms, 360 k-points): from 10 s (bands at 171 k-points) to 23 s (bands at 1,220 k-points) on 16 vCPUs (AMD EPYC), summing to 83 s.", "BoltzTraP2, band interpolation and Boltzmann transport, 3 runs (8 atoms, 4 bands): from 5 s (171 irreducible k-points) to 12 s (1,220 irreducible k-points) on 4 vCPUs (AMD EPYC), summing to 22 s.", "Together these used 24 vCPU-minutes."]}}